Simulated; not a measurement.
{"title": "Cl* + H* → HCl(g), at neighbouring atoms of two dimers in one row (Si–Cl and Si–H) on otherwise H-covered Si(001)-2×1, calculated in a cell of four dimers", "sort": "recombinative desorption", "process": "epitaxy on Si from the vapour, or its doping, pretreatment or contamination", "equation": "Cl* + H* → HCl(g)", "surface": "H-covered Si(001)-2×1, calculated in a cell of four dimers: rows of dimers, four to a cell. Each dangling bond bears H, except at the reacting site. The site is neighbouring atoms of two dimers in one row (Si and Si), of which the first bears Cl and the second H. In the equation, * marks a group on the surface.", "series": [{"series": "recombinative desorption, as the face changes (reaction: Cl* + H* → HCl(g); crystal: Si; cover of the other sites: H; at neighbouring atoms of two dimers in one row (Si–Cl and Si–H))", "what_changes": "the face", "here": "(001)-2×1 in a cell of four dimers"}, {"series": "recombinative desorption, as the reaction changes (crystal: Si; face: (001)-2×1 in a cell of four dimers; cover of the other sites: H; site: neighbouring atoms of two dimers in one row)", "what_changes": "the reaction", "here": "Cl* + H* → HCl(g), at neighbouring atoms of two dimers in one row (Si–Cl and Si–H)"}, {"series": "recombinative desorption, as the site changes (reaction: Cl* + H* → HCl(g); crystal: Si; face: (001)-2×1 in a cell of four dimers; cover of the other sites: H)", "what_changes": "the site", "here": "at neighbouring atoms of two dimers in one row (Si–Cl and Si–H)"}, {"series": "recombinative desorption, as the cover of the other sites changes (reaction: Cl* + H* → HCl(g); crystal: Si; face: (001)-2×1 in a cell of four dimers; at neighbouring atoms of two dimers in one row (Si–Cl and Si–H))", "what_changes": "the cover of the other sites", "here": "H"}], "method": {"slab": "The slab has 7 atomic layers, and was built at the bulk's r²SCAN+rVV10 lattice constants. Its lowest two layers are held, as is the underside's ending of H. The top's reconstruction and cover were chosen, and weren't tested against others. For this record DFT relaxed all but the 32 held atoms of the slab's 80 (Si₅₆H₂₃Cl), in a periodic cell of 10.87 by 10.87 Å at 90° (1.18 nm²) that is 25 Å high.", "dft": "Plane-wave PAW DFT in our DFT code, with a cutoff of 510 eV (around which the plane waves fade out), a 2×2 mesh of k-points shifted from Γ by 0.5 and 0.5 of a step, Gaussian smearing of 0.02 eV and a dipole correction. Each gas is one molecule in a box, at the same cutoff. Structures were converged on r²SCAN+rVV10's own forces, to 0.03 eV/Å unless a doubt says otherwise, by our optimiser, in which a learned potential only chooses the next point. Each energy is then a single point with a search for lower electronic states, magnetic ones included. The values in HSE06-D3(BJ), rev-vdW-DF2 and RPBE are such single points on r²SCAN+rVV10's structures, and not those methods' own minima or saddles. RPBE has no dispersion term, so can put a state that dispersion binds, as it does a large adsorbed molecule, far too high.", "search": "Paths were searched with the potential PET-MAD (PET-MAD-S 1.6, learned from r²SCAN without spin), with D3(BJ) added. From 1 choice of reacting atoms it relaxed 283 poses with the bonds half made, tried to climb from 1 of them to saddles, and drove the bonds from 30 other starts, and found 13 paths, repeats included. 2 of the lowest paths were then tried in DFT. The record gives one that runs downhill from the gas if there is one, and otherwise the lowest, preferring those without side reactions. Each saddle has a negative curvature in DFT, and was followed down on both sides. A lower path, or another reaction altogether, may exist.", "clusters": "A value “on a cluster” is the slab's in HSE06-D3(BJ), plus the named method's less HSE06-D3(BJ)'s on H15ClSi9, which is cut from each structure around the reacting atoms, with H on its 12 cut bonds. A gas is its own cluster. Those runs are our DFT code's, all-electron and scalar-relativistic, with the functionals in x2c-TZVPPall with added diffuse functions, and with no counterpoise correction. CCSD(T) is on restricted Hartree–Fock orbitals, with a frozen core and frozen natural orbitals, in x2c-TZVPPall, and MP2 adds the step to x2c-QZVPPall with diffuse functions, without extrapolating. Whatever the cluster leaves out, such as most of a molecule's binding by dispersion, stays the hybrid's. As a test of the cut, the change from r²SCAN+rVV10 to HSE06-D3(BJ) in the barrier differs by 0.04 eV between cluster and slab, or 1% of that value.", "zero_point_terms": "They are harmonic, from the vibrations of 11 atoms at and around the reacting bonds, with all the others held. Each is for r²SCAN+rVV10's own states, and needn't suit a method whose value is between others."}, "known_errors": ["This sort of step missed our check against measurements. Against 6 measured barriers to the desorption of H₂ from Si, Ge and diamond, and of HCl and HBr from Ge, with zero-point terms added and the lowest of our mechanisms for each, r²SCAN+rVV10 was off by 0.33 eV on average (15% of their mean size), and too high in 4. On the same structures the error was 0.34 eV (15%) in HSE06-D3(BJ), 0.43 eV (19%) in rev-vdW-DF2, 0.49 eV (21%) in RPBE. Of 8 differences over 0.3 eV between those cases, r²SCAN+rVV10 had the right sign in 8, and was off by 0.63 eV (39%) on average. Most of the references rest on desorption peaks with an assumed prefactor, and are uncertain by about 15%. The largest misses, on diamond, are each for one mechanism. ", "In 94 random steps of this kind, a second search with two to four times the tries found a path more than 0.1 eV lower, or one with no barrier, in 6, where barriers averaged 1.0 eV. Six slower ones hadn't ended, and neither search can find a mechanism that wasn't among its routes.", "On our structures, mostly of non-metals, VASP's single points repeated 133 of r²SCAN+rVV10's barriers to 0.008 eV on average (1% of their mean size), and 159 reaction energies to 0.012 eV (1%). A finer k-mesh moved such values by under 0.01 eV on average (under 1%), and by 0.17 eV at most.", "Energies are electronic ones, extrapolated to no smearing, with no zero-point, thermal or entropy terms and no spin–orbit coupling. They hold for this slab and coverage, and the slab's size wasn't varied for this case."], "doubts": ["Some of these results are doubtful; see the notes after them."], "reacting_bonds": {"site_and_mechanism": "the two groups join and leave", "bonds_to_form": ["Cl80–H79"], "bonds_to_break": ["Si7–H79"], "bonds_free_to_break_or_stay": ["Si6–Cl80"]}, "outcome": "One saddle was found on the path.", "values": [{"quantity": "barrier", "definition": "The energy of the saddle less that of the surface before the step.", "eV": {"r²SCAN+rVV10": 3.13, "CCSD(T) on a cluster": 3.19, "HSE06-D3(BJ)": 3.07, "rev-vdW-DF2": 2.84, "RPBE": 2.83, "ωB97M-V on a cluster": 3.19}, "agreement": "The slab's 3 methods with dispersion span 0.29 eV, or 9% of r²SCAN+rVV10's value.", "zero_point_term_to_add_eV": {"r²SCAN+rVV10": -0.05}}, {"quantity": "reverse barrier", "definition": "The energy of the saddle less that of the path's end.", "eV": {"r²SCAN+rVV10": 0.02, "CCSD(T) on a cluster": 0.02, "HSE06-D3(BJ)": 0.01, "rev-vdW-DF2": 0.01, "RPBE": -0.01, "ωB97M-V on a cluster": 0.02}, "agreement": "The slab's 3 methods with dispersion span 0.01 eV.", "zero_point_term_to_add_eV": {"r²SCAN+rVV10": -0.02}}, {"quantity": "largest rise", "definition": "Each method's own largest rise from one state to a later one, between the reactants and the products, among the states that it calculated. In r²SCAN+rVV10 it's from the surface before the step to the products apart.", "eV": {"r²SCAN+rVV10": 3.16, "CCSD(T) on a cluster": 3.19, "HSE06-D3(BJ)": 3.15, "rev-vdW-DF2": 3.1, "RPBE": 2.84, "ωB97M-V on a cluster": 3.19}, "agreement": "The slab's 3 methods with dispersion span 0.06 eV, or 2% of r²SCAN+rVV10's value.", "zero_point_term_to_add_eV": {"r²SCAN+rVV10": -0.08}}, {"quantity": "reaction energy", "definition": "The energy of the products apart less that of the surface before the step. It's negative where the step releases energy. The surface after is the lowest of 3 relaxed forms.", "eV": {"r²SCAN+rVV10": 3.16, "CCSD(T) on a cluster": null, "HSE06-D3(BJ)": 3.15, "rev-vdW-DF2": 3.1, "RPBE": 2.75, "ωB97M-V on a cluster": null}, "agreement": "The slab's 3 methods with dispersion agree on the sign, and span 0.06 eV, or 2% of r²SCAN+rVV10's value. RPBE, without dispersion, has the same sign as r²SCAN+rVV10.", "zero_point_term_to_add_eV": {"r²SCAN+rVV10": -0.08}}, {"quantity": "reaction energy before anything leaves", "definition": "The energy of the path's end less that of the surface before the step.", "eV": {"r²SCAN+rVV10": 3.11, "CCSD(T) on a cluster": 3.18, "HSE06-D3(BJ)": 3.05, "rev-vdW-DF2": 2.83, "RPBE": 2.84, "ωB97M-V on a cluster": 3.17}, "agreement": "The slab's 3 methods with dispersion agree on the sign, and span 0.28 eV, or 9% of r²SCAN+rVV10's value. RPBE, without dispersion, has the same sign as r²SCAN+rVV10.", "zero_point_term_to_add_eV": {"r²SCAN+rVV10": -0.04}}, {"quantity": "desorption energy of what leaves", "definition": "The energy of the products apart less that of the path's end. It includes the surface's relaxation afterwards, and no barrier to it was searched for.", "eV": {"r²SCAN+rVV10": 0.04, "CCSD(T) on a cluster": null, "HSE06-D3(BJ)": 0.1, "rev-vdW-DF2": 0.27, "RPBE": -0.09, "ωB97M-V on a cluster": null}, "agreement": "The slab's 3 methods with dispersion agree on the sign, and span 0.23 eV. RPBE, without dispersion, has the opposite sign to r²SCAN+rVV10.", "zero_point_term_to_add_eV": {"r²SCAN+rVV10": -0.04}}], "rate_constants": {"about": "log₁₀ of rates in s⁻¹ over one saddle at one site, by harmonic transition-state theory. Each takes its method's energies, and r²SCAN+rVV10's quantum vibrations of the atoms that the zero-point terms cover, with those under 50 cm⁻¹ raised to that. The spread is that of the methods with dispersion. It isn't the whole error, since tunnelling, other paths, anharmonic motion and the other atoms' entropy are left out. None is given where a barrier is too low for the theory, or from a molecule that the method binds by under 3kT. They haven't been checked against measurements, and aren't rates of growth or etching.", "tables": [{"of": "From the surface before the step over the saddle.", "rates": [{"celsius": 400, "log10_per_second": {"r²SCAN+rVV10": -8.8, "CCSD(T) on a cluster": -9.3, "HSE06-D3(BJ)": -8.3, "rev-vdW-DF2": -6.6, "RPBE": -6.6, "ωB97M-V on a cluster": -9.2}, "spread_in_decades": 2.7}, {"celsius": 600, "log10_per_second": {"r²SCAN+rVV10": -3.4, "CCSD(T) on a cluster": -3.8, "HSE06-D3(BJ)": -3.0, "rev-vdW-DF2": -1.7, "RPBE": -1.7, "ωB97M-V on a cluster": -3.7}, "spread_in_decades": 2.1}, {"celsius": 800, "log10_per_second": {"r²SCAN+rVV10": 0.0, "CCSD(T) on a cluster": -0.3, "HSE06-D3(BJ)": 0.3, "rev-vdW-DF2": 1.4, "RPBE": 1.4, "ωB97M-V on a cluster": -0.3}, "spread_in_decades": 1.7}, {"celsius": 1000, "log10_per_second": {"r²SCAN+rVV10": 2.3, "CCSD(T) on a cluster": 2.1, "HSE06-D3(BJ)": 2.6, "rev-vdW-DF2": 3.5, "RPBE": 3.5, "ωB97M-V on a cluster": 2.1}, "spread_in_decades": 1.4}]}]}, "notes": ["Where two minima follow each other on the path, the saddle between them wasn't located. They can differ in conformation or in bonding.", "CCSD(T) on a cluster gave no energy for the surface after the step. A closed shell or a doublet on the cluster can't stand for the slab's spin.", "HSE06-D3(BJ)'s values, and those on a cluster that build on them, are less sure, since the program warned of the saddle (dispersion reference change).", "ωB97M-V on a cluster gave no energy for the surface after the step. A closed shell or a doublet on the cluster can't stand for the slab's spin."], "states": {"about": "All of these are r²SCAN+rVV10's, unless a key names another method. An atom's number is its place in the cell, and a bonded neighbour is any atom within about 1.3 times the sum of the covalent radii, which at a saddle can be a mere contact. Energies count from the surface before the step, with any arriving gas far away. An imaginary wavenumber is from DFT's curvature along a direction that the optimiser's model gave, so its size is a lower limit. Stiff vibrations are the harmonic ones above 1300 cm⁻¹, of the atoms around the reacting bonds alone. Bader's charges are left out where their basins were doubtful, and on a slab with covalent bonds between like atoms, where their signs can mislead. Löwdin's are on another scale, and are too positive by the electrons that their orbitals miss, as their mean shows. Atoms' moments are Hirshfeld's. A slab's gap and edges are those of the whole thin slab at its k-points, surface states and underside included, so they aren't the material's own. Those points omit Γ, so they can overstate even the slab's gap, and serve only to compare states. Where a molecule has no bound empty level, its LUMO is a state of its box. The dipole is the whole cell's, and is positive where its positive end is on top.", "in_order": [{"state": "the surface before the step", "is": "a minimum", "energy_eV": 0.0, "lengths_Å": {"Cl80–H79": 3.88, "Si7–H79": 1.49, "Si6–Cl80": 2.08}, "stiff_vibrations_per_cm": [2161, 2164, 2168], "bonded_neighbours_Å": {"Si6": "Cl80 2.08, Si13 2.35, Si12 2.35, Si8 2.41", "Si7": "H79 1.49, Si13 2.36, Si15 2.36, Si2 2.41", "H79": "Si7 1.49", "Cl80": "Si6 2.08"}, "loewdin_charges_e": {"Si6": 0.37, "Si7": 0.15, "H79": -0.04, "Cl80": -0.25, "mean of all atoms": 0.04}, "gap_eV": {"r²SCAN+rVV10": 1.65, "HSE06-D3(BJ)": 2.09}, "band_edges_from_the_vacuum_eV": {"r²SCAN+rVV10": {"highest_filled": -5.43, "lowest_empty": -3.78}, "HSE06-D3(BJ)": {"highest_filled": -5.69, "lowest_empty": -3.61}}, "dipole_e_Å": -0.03}, {"state": "the path's start", "is": "a minimum", "energy_eV": 0.0, "lengths_Å": {"Cl80–H79": 3.88, "Si7–H79": 1.49, "Si6–Cl80": 2.08}}, {"state": "the saddle", "is": "a saddle", "energy_eV": 3.13, "lengths_Å": {"Cl80–H79": 1.29, "Si7–H79": 4.3, "Si6–Cl80": 2.76}, "angles_deg": {"Si7–H79–Cl80": 86, "Si6–Cl80–H79": 93}, "imaginary_wavenumber_per_cm": 92, "stiff_vibrations_per_cm": [2135, 2157, 2864], "bonded_neighbours_Å": {"Si6": "Si13 2.31, Si12 2.33, Si8 2.40", "Si7": "Si13 2.38, Si15 2.39, Si2 2.45", "H79": "Cl80 1.29", "Cl80": "H79 1.29"}, "loewdin_charges_e": {"Si6": 0.23, "Si7": -0.21, "H79": 0.29, "Cl80": -0.04, "mean of all atoms": 0.04}, "gap_eV": {"r²SCAN+rVV10": 0.82, "HSE06-D3(BJ)": 1.17}, "dipole_e_Å": 0.18}, {"state": "intermediate 1", "is": "a minimum", "energy_eV": 3.13, "lengths_Å": {"Cl80–H79": 1.29, "Si7–H79": 4.53, "Si6–Cl80": 2.76}}, {"state": "the path's end", "is": "a minimum", "energy_eV": 3.11, "lengths_Å": {"Cl80–H79": 1.3, "Si7–H79": 5.81, "Si6–Cl80": 2.7}, "stiff_vibrations_per_cm": [2132, 2160, 2743], "bonded_neighbours_Å": {"Si6": "Si13 2.31, Si12 2.33, Si8 2.39, Cl80 2.70", "Si7": "Si13 2.37, Si15 2.39, Si2 2.45", "H79": "Cl80 1.30", "Cl80": "H79 1.30, Si6 2.70"}, "loewdin_charges_e": {"Si6": 0.24, "Si7": -0.21, "H79": 0.28, "Cl80": -0.03, "mean of all atoms": 0.04}, "gap_eV": {"r²SCAN+rVV10": 0.86, "HSE06-D3(BJ)": 1.21}, "dipole_e_Å": 0.19}, {"state": "the surface after the step", "is": "a minimum", "stiff_vibrations_per_cm": [2158, 2161], "bonded_neighbours_Å": {"Si6": "Si13 2.34, Si12 2.34, Si8 2.40", "Si7": "Si13 2.34, Si15 2.34, Si2 2.40"}, "loewdin_charges_e": {"Si6": 0.03, "Si7": 0.03, "mean of all atoms": 0.04}, "moments_muB": {"cell": 0.0, "Si7": 0.57, "Si6": -0.57}, "gap_eV": {"r²SCAN+rVV10": 1.14, "HSE06-D3(BJ)": 1.46}, "band_edges_from_the_vacuum_eV": {"r²SCAN+rVV10": {"highest_filled": -5.13, "lowest_empty": -3.99}, "HSE06-D3(BJ)": {"highest_filled": -5.3, "lowest_empty": -3.84}}, "dipole_e_Å": 0.08}, {"state": "the leaving gas", "is": "a molecule of HCl", "lengths_Å": {"Cl80–H79": 1.28}, "stiff_vibrations_per_cm": [2970], "bonded_neighbours_Å": {"H79": "Cl80 1.28", "Cl80": "H79 1.28"}, "loewdin_charges_e": {"H79": 0.28, "Cl80": -0.19, "mean of all atoms": 0.05}, "homo_lumo_gap_eV": {"r²SCAN+rVV10": 7.77, "HSE06-D3(BJ)": 8.29}}]}, "structures": {"about": "Positions in Å of the reacting groups and the atoms that hold them, with the vacuum along +z. The slab is periodic in its plane, so two bonded atoms may be printed a cell apart. The minima and saddles are r²SCAN+rVV10's.", "the path's start": "Si2 4.93 10.36 14.99; Si6 5.95 5.95 14.95; Si7 3.23 8.66 14.99; Si8 7.65 7.65 14.98; Si12 6.88 4.14 13.76; Si13 4.14 6.88 13.76; Si15 1.44 9.59 13.77; H79 2.85 8.27 16.38; Cl80 5.40 5.40 16.88", "the saddle": "Si2 4.84 10.29 15.02; Si6 5.94 6.04 14.59; Si7 3.11 8.59 15.32; Si8 7.66 7.67 14.95; Si12 6.88 4.10 13.70; Si13 3.99 6.99 13.80; Si15 1.51 9.55 13.82; H79 4.15 4.66 16.71; Cl80 5.25 5.19 17.13", "the path's end": "Si2 4.85 10.30 15.02; Si6 5.96 6.05 14.59; Si7 3.11 8.61 15.32; Si8 7.67 7.69 14.93; Si12 6.87 4.12 13.66; Si13 3.99 6.98 13.82; Si15 1.51 9.56 13.82; H79 6.57 4.20 16.86; Cl80 5.64 5.08 17.09"}, "notes_on_the_results": {"doubts": ["Another proposed path, which might be lower, came to nothing in DFT. The path has a hump, at which no saddle was found.", "At the saddle none of the step's own bonds is clearly forming or breaking: each is either well beyond a bond's length or little changed by the unstable mode, in which H79 moves most. So it's either a very loose saddle or that of another motion on the way, such as a group's turning. Values that rest on it are this path's, and a better path may lie lower."]}, "run_times": ["relaxations with the learned potential PET-MAD and D3(BJ) (80 atoms): 24 s on 8 vCPUs (AMD EPYC).", "search for the step's paths with the learned potential PET-MAD and D3(BJ), 2 runs (80 atoms): 1,449 to 3,305 s each on 16 vCPUs (AMD EPYC).", "r²SCAN+rVV10 relaxation in our DFT code, with the learned potential PET-MAD choosing the steps, 8 runs (78 to 80 atoms): 38 to 185 s each on 16 vCPUs (AMD EPYC, Intel Xeon).", "r²SCAN+rVV10 single point in our DFT code, with a search for lower electronic states, 13 runs (78 to 80 atoms): 72 to 340 s each on 16 vCPUs (AMD EPYC, Intel Xeon).", "r²SCAN+rVV10 search for saddles and their ends in our DFT code, with the learned potential PET-MAD choosing the steps, 2 runs (80 atoms): 2,717 to 13,134 s each on 16 vCPUs (AMD EPYC, Intel Xeon).", "search for the lowest product with the learned potential PET-MAD and D3(BJ) (80 atoms): 109 s on 16 vCPUs (AMD EPYC).", "r²SCAN+rVV10 relaxation of a molecule in our DFT code, with the learned potential PET-MAD choosing the steps, 2 runs (2 atoms): 13 to 30 s each on 8 vCPUs (AMD EPYC).", "r²SCAN+rVV10 single point of a molecule in our DFT code, with a search for lower electronic states, 2 runs (2 atoms): 13 to 44 s each on 8 vCPUs (AMD EPYC, Intel Xeon).", "rev-vdW-DF2 single point of a molecule in our DFT code, with a search for lower electronic states, 2 runs (2 atoms): 32 to 33 s each on 8 vCPUs (Intel Xeon).", "RPBE single point of a molecule in our DFT code, with a search for lower electronic states, 2 runs (2 atoms): 8 to 16 s each on 8 vCPUs (AMD EPYC, Intel Xeon).", "HSE06-D3(BJ) single point of a molecule in our DFT code, with a search for lower electronic states, 2 runs (2 atoms): 14 to 33 s each on 8 vCPUs (AMD EPYC, Intel Xeon).", "rev-vdW-DF2 single point in our DFT code, with a search for lower electronic states, 2 runs (78 to 80 atoms): 44 to 94 s each on 16 vCPUs (AMD EPYC).", "RPBE single point in our DFT code, with a search for lower electronic states, 2 runs (78 to 80 atoms): 38 to 80 s each on 16 vCPUs (AMD EPYC, Intel Xeon).", "HSE06-D3(BJ) single point in our DFT code, with a search for lower electronic states, 2 runs (78 to 80 atoms): 19 s each on one H200.", "r²SCAN+rVV10 force constants by finite differences in our DFT code, 4 runs (78 to 80 atoms): 300 to 1,331 s each on 16 vCPUs (AMD EPYC).", "r²SCAN+rVV10 force constants by finite differences in our DFT code, 2 runs (2 atoms): 33 to 60 s each on 8 vCPUs (AMD EPYC, Intel Xeon).", "rev-vdW-DF2 single points on 3 structures in our DFT code, with a search for lower electronic states (80 atoms): 195 s on 16 vCPUs (AMD EPYC).", "RPBE single points on 3 structures in our DFT code, with a search for lower electronic states (80 atoms): 103 s on 16 vCPUs (AMD EPYC).", "HSE06-D3(BJ) single points on 3 structures in our DFT code, with a search for lower electronic states (80 atoms): 39 s on one H200.", "single points of a molecule or a capped cluster in HSE06-D3(BJ), ωB97M-V, r²SCAN+rVV10, in a triple-zeta basis, in our DFT code, 4 runs (2 to 25 atoms): 4 to 78 s each on 8 vCPUs (AMD EPYC, Intel Xeon).", "CCSD(T) of a molecule or a capped cluster in a triple-zeta basis, with MP2 in a quadruple-zeta one, in our DFT code, 3 runs (25 atoms): 135 to 198 s each on 32 vCPUs (AMD EPYC, Intel Xeon).", "CCSD(T) of a molecule or a capped cluster in a triple-zeta basis, with MP2 in a quadruple-zeta one, in our DFT code (2 atoms): 4 s on 8 vCPUs (AMD EPYC)."]}